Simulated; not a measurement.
{"formula": "Ti5RhSb2", "space_group": "I4/mcm", "property": "surface energy and work function", "of": {"face": "(1 0 0)", "termination": "Ti, with Sb at 0.49 Å beneath it as cut"}, "method": {"name": "r²SCAN on a slab", "program": "dft", "known_error": "In our r²SCAN tests on four faces of Fe and Ni, work functions were 0.25 to 1.0 eV too low, and Fe's mean surface energy matched measurement; other magnets' are untested."}, "notes": ["The slab was started in the crystal's magnetic order, and no other was tried at the face.", "The surface stress is rough: in our test on one face of a metal, it went from 0.8 to 1.9 N/m with the mesh and the thickness.", "The moments are sizes, for each element's outermost atoms, however deep those lie. Each is within a sphere whose radius is about 0.4 of its atom's shortest bond, so a change in that bond at the face changes the value by that alone.", "The cut breaks 29.2 Ti–Sb (2.80 to 3.08 Å) and 21.9 Ti–Ti (3.20 to 3.38 Å) bonds per nm², for the two new faces together.", "The slab is bare and stoichiometric. A learned potential (PET-OMat) chose its cut and starting positions, from which r²SCAN relaxed it. A reconstruction may have been missed, and no other thickness was tried.", "The values leave out spin–orbit coupling."], "caution": "The crystal's structure or ground state is in some doubt; see the notes after the results.", "structure": {"cell": {"a": 10.449, "c": 5.241}, "sites": [["Ti", "4b", 0, 0.5, 0.25], ["Ti", "16k", 0.0731, 0.2104, 0], ["Rh", "4a", 0, 0, 0.25], ["Sb", "8h", 0.1632, 0.6632, 0]], "relaxed_in": "r²SCAN", "starting_structure": "a calculated one from the Materials Project", "slab": {"atoms": 32, "thickness_A": 10.4, "surface_cell": {"a": 5.24, "b": 10.45, "gamma": 90.0}}}, "values": {"surface_energy_J_per_m2": 1.31, "work_function_eV": 4.17, "tensile_surface_stress_averaged_over_directions_N_per_m": 1.1, "outer_atoms_move_out_from_slab_middle_A": {"Ti": -0.29}, "moment_within_spheres_of_topmost_atoms_μB": {"Ti": 0.58}, "their_moment_within_spheres_in_the_crystal_μB": {"Ti": 0.48}}, "ground_state": {"method": "r²SCAN", "program": "dft", "energy_above_hull_meV_per_atom": 49, "magnetic_order": "antiferromagnetic"}, "notes_on_the_results": {"notes": ["The remaining notes are on the crystal's structure and ground state.", "DFT often gives a metal weak moments that the real one lacks, so this one's may not be real."]}, "run_times": {"this_property": ["The learned potential PET-OMat, first guess at the structure, which DFT may not use (32 atoms): 9 s on 4 vCPUs (AMD EPYC).", "The learned potential PET-OMat, screening and relaxations of candidate slabs, 3 runs (at most 96 atoms): from 95 s (1 face) to 2.8 min (7 faces) on 16 vCPUs (AMD EPYC), summing to 6.1 min.", "r²SCAN relaxation in a fixed cell, 4 runs (spin-polarised, cell with vacuum): from 2.4 min (32 atoms, 28 k-points, 6 steps) to 19 min (96 atoms, 16 k-points, 8 steps) on 16 vCPUs (AMD EPYC), summing to 33 min.", "r²SCAN relaxation in a fixed cell (96 atoms, 16 k-points, spin-polarised, cell with vacuum, 8 steps): 15 min on 32 vCPUs (AMD EPYC).", "r²SCAN single point, 8 runs (spin-polarised): from 2.2 min (32 atoms, 66 k-points, cell with vacuum) to 17 min (96 atoms, 30 k-points, cell with vacuum) on 16 vCPUs (AMD EPYC), summing to 58 min.", "Together these used 34 vCPU-hours.", "These runs were for 5 cuts of its faces together."]}}